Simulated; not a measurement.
{"formula": "SrCu4Al8", "space_group": "I4/mmm", "property": "plasma frequency and Fermi velocity", "method": {"name": "r²SCAN", "program": "The DFT code and BoltzTraP2 26.3.1", "known_error": "In our tests on 28 metals, its plasma frequencies missed the measured ones by 13% in the median and were mostly too high, most of all in the magnets Fe and FeSn, at 1.7 and 2.6 times the measured."}, "notes": ["BoltzTraP2 interpolated the bands from 1765 irreducible k-points. The sums over the Fermi surface are at 300 K, without spin–orbit coupling. The plasma frequency is Drude's, unscreened. All electrons are taken to have one mean free path λ, which isn't calculated. Correlations that make electrons heavier are left out."], "structure": {"cell": {"a": 8.864, "c": 5.132}, "sites": [["Sr", "2a", 0, 0, 0], ["Cu", "8f", 0.25, 0.25, 0.25], ["Al", "8i", 0.35, 0, 0], ["Al", "8j", 0.2764, 0.5, 0]], "relaxed_in": "r²SCAN", "starting_structure": "a calculated one, made by putting other elements into a structure from the Materials Project or the Crystallography Open Database and relaxing it with the learned potential PET-OMat"}, "values": {"plasma_frequency_eV": 4.63, "rms_fermi_velocity_1e5_m_per_s": 7.57, "resistivity_times_mean_free_path_1e-16_ohm_m2": 18.5, "lowest_plasma_frequency_eV": 4.56, "highest_plasma_frequency_eV": 4.66, "resistivity_times_mean_free_path_along_best_axis_1e-16_ohm_m2": 18.2, "resistivity_times_mean_free_path_along_worst_axis_1e-16_ohm_m2": 19.0}, "ground_state": {"method": "r²SCAN", "program": "dft", "energy_above_hull_meV_per_atom": 31, "magnetic_order": "none"}, "notes_on_the_results": {"notes": ["The plasma frequency is 4.66 eV in the ab plane and 4.56 along c, with a root mean square of 4.63. On their own k-mesh, these sums have 0.22 states per eV and atom at the Fermi level.", "The resistivity times λ is 18.2 × 10⁻¹⁶ Ω m² in the ab plane and 19.0 along c, with a harmonic mean of 18.5."]}, "run_times": {"this_property": ["r²SCAN single point with band energies (13 atoms, 256 k-points, bands at 46 k-points): 24 s on 4 vCPUs (AMD EPYC).", "r²SCAN single point with band energies, 9 runs (13 atoms, 256 k-points): from 10 s (bands at 120 k-points) to 36 s (bands at 882 k-points) on 16 vCPUs, summing to 2.7 min.", "BoltzTraP2, band interpolation and Boltzmann transport, 5 runs (13 atoms): from 6 s (5 bands, 46 irreducible k-points) to 26 s (6 bands, 1,765 irreducible k-points) on 4 vCPUs (Intel Xeon), summing to 57 s.", "Together these used 49 vCPU-minutes."]}}